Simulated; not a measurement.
{"material": "amorphous SiO₂/largely crystalline HfO₂ with an oxide layer of 50% Ra and 50% Zr", "family": "dipole layers between amorphous silica and largely crystalline hafnia", "design": {"dopant": "Zr", "codopant": "Ra", "share": 50}, "added_cations_1e14_per_cm2": {"Ra": 3.63, "Zr": 3.63}, "method": "Learned potentials made this structure. NEP89 quenched the two films, and PET-MAD relaxed them, and then, with every mass set to 25 u, melted the middle of the stack at 5000 K, held it at 3200 K for 4.5 ps, cooled it to 1400 K in 9 ps and then to 100 K, and relaxed it. r²SCAN at 500 eV (PAW, Γ point, dipole correction) then relaxed it for up to 12 steps, towards 0.12 eV/Å. Atoms tagged 0 stayed where the potentials put them, and those tagged 2 moved as one body. The undoped stacks' and crystalline oxides' values were calculated beforehand in the DFT code, with the same PAW files. A threshold shift is the vacuum step of a blank, which is the same stack with a layer of HfO₂, less this stack's.", "check_against_measurements": "This method missed its check: for six elements, differences between mean shifts were 0.32 V off, where 0.25 was allowed and predicting no change gives 0.44. That supports a large change's direction, and not its size. The other quantities are unchecked. No measured shift was compared for Ra. No measured shift was compared for Zr.", "limits": "There is no silicon channel, gate metal or fixed charge, and the layer was put at the interface by hand. The potentials have no explicit long-range electrostatics. PET-MAD's energies favour large dipoles more than r²SCAN's do, so it probably exaggerates differences between layers. The slab's free faces can set its gap. The melt's height is fixed by an assumed volume for each oxide, which the added thickness mostly repeats.", "note": "This is one small glass. Its step scatters from glass to glass by 0.6 to 1.2 V, depending on the layer, so only the mean of many is a prediction. A state's shares are as the DFT code divides it among the atoms, and another division would give other shares.", "zero_of_the_shifts": "The blank only adds HfO₂ to HfO₂, which should shift nothing, yet its vacuum step lies 0.26 ± 0.05 V from that of the stack with no layer, for an unknown cause. So the zero of these shifts is unsure by about that much, and those from the blank were mostly more negative than the measured ones.", "threshold_shift_of_all_cells_V": {"mean": -0.737, "standard_error": 0.071, "cells": 128, "mean_from_the_stack_with_no_layer": -0.472}, "r2SCAN": {"vacuum_step_hafnia_less_silica_eV": -0.682, "slab_gap_eV": 3.852, "highest_filled_state_shares": {"O": 0.91, "Si": 0.0, "Hf": 0.05, "Ra": 0.03, "Zr": 0.01}, "lowest_empty_state_shares": {"O": 0.55, "Si": 0.06, "Hf": 0.03, "Ra": 0.12, "Zr": 0.24}, "threshold_shift_V": -0.862, "largest_force_left_eV_per_angstrom": 0.167, "dopants": {"Ra": {"effective_coordination_number": 6.73, "oxygen_bond_angstrom": 2.813, "share_of_its_oxygens_on_Si": 0.41, "share_of_its_oxygens_on_Hf": 0.59}, "Zr": {"effective_coordination_number": 4.57, "oxygen_bond_angstrom": 2.029, "share_of_its_oxygens_on_Si": 0.47, "share_of_its_oxygens_on_Hf": 0.35}}, "Si_O_Si_bridges": 42, "oxygens_on_one_Si": 12, "O_O_bonds": 0}, "structure_from_the_learned_potentials": {"cell_angstrom": [10.5, 10.5, 30.0], "elements": "O Si Si Si O O O Si O O O O O O O Si O O Si Si O O Si O O Si O O Si O Si O Si O Si O O O Si O O O O O Si Si O O O Si O O O O Si O O Si O O O O O Si O Si O Si Si Si O O O O O Hf O Hf O O Hf Hf Hf Hf Hf O O O Hf O O O O Hf O Hf O O O O O O O O O O O O O Hf O Hf Hf O Hf Hf O O O O Hf Hf O O O Hf O O Hf O Hf Hf Hf O O O Hf O O O O Hf O O O Ra O Ra O O O O Zr Ra O Zr O O Zr Ra O O Zr O", "tags": "11101010011010101100010010001110100001111110111101101010100001010011101011112111111121212122222122121222122212212221111121112221112222112212212111111111111111111111", "positions_angstrom": [[9.133, 0.399, 16.644], [5.897, 8.952, 10.478], [1.983, 9.396, 12.059], [6.634, 8.382, 7.662], [7.635, 1.851, 12.233], [3.826, 2.789, 8.977], [6.563, 8.499, 11.892], [9.465, 2.589, 8.43], [0.504, 2.255, 7.966], [9.425, 10.332, 14.123], [10.021, 8.079, 11.151], [0.215, 10.23, 7.923], [2.536, 6.379, 9.252], [9.564, 5.928, 6.242], [5.317, 10.451, 10.765], [0.152, 10.073, 6.288], [2.809, 6.337, 11.573], [8.002, 4.118, 11.097], [8.408, 1.641, 5.993], [4.251, 2.934, 7.437], [5.741, 6.997, 7.664], [3.384, 10.103, 12.556], [5.97, 5.375, 7.585], [7.142, 5.053, 6.521], [4.692, 7.888, 10.169], [5.689, 0.572, 6.255], [8.088, 7.968, 7.119], [10.138, 7.206, 8.553], [8.758, 2.756, 11.421], [3.777, 1.998, 11.459], [7.177, 5.316, 10.424], [8.391, 1.663, 7.628], [2.858, 2.496, 10.217], [6.766, 9.087, 9.104], [2.854, 0.858, 6.301], [1.548, 0.157, 5.628], [4.211, 0.313, 5.585], [0.718, 10.393, 12.247], [9.793, 6.909, 10.096], [6.07, 3.408, 13.985], [2.158, 3.891, 10.618], [5.038, 6.708, 16.954], [1.701, 1.337, 10.039], [4.683, 4.481, 7.138], [9.871, 1.908, 16.664], [3.169, 7.439, 10.345], [6.331, 5.945, 11.699], [9.252, 2.18, 9.987], [3.076, 2.492, 6.376], [6.663, 2.035, 13.532], [2.302, 8.8, 10.577], [6.43, 4.784, 9.02], [0.281, 5.656, 10.555], [9.149, 4.119, 8.033], [6.845, 7.111, 12.782], [2.651, 0.53, 7.911], [1.617, 8.248, 13.122], [9.586, 7.378, 7.019], [9.504, 0.503, 5.594], [8.792, 3.213, 5.594], [6.974, 1.133, 5.404], [5.332, 0.975, 13.312], [6.045, 9.573, 6.749], [4.47, 0.631, 11.934], [5.433, 1.809, 7.292], [8.686, 4.574, 6.539], [10.07, 2.828, 12.376], [8.264, 0.055, 15.288], [1.874, 5.456, 10.484], [1.196, 0.878, 8.545], [7.373, 1.327, 14.836], [10.424, 8.464, 6.122], [8.416, 5.18, 20.669], [3.119, 0.246, 18.835], [10.142, 2.365, 19.394], [8.419, 6.579, 19.151], [10.138, 1.296, 22.781], [3.182, 4.115, 20.493], [4.969, 7.97, 20.764], [10.099, 5.372, 18.799], [4.816, 1.427, 19.098], [10.152, 4.062, 20.489], [10.122, 9.118, 20.516], [6.64, 9.364, 20.291], [6.638, 5.075, 24.169], [3.219, 5.466, 18.88], [4.889, 9.027, 24.534], [4.87, 2.675, 20.893], [4.889, 7.659, 23.063], [7.327, 9.322, 15.592], [3.133, 3.824, 22.583], [6.637, 6.542, 22.775], [10.141, 3.824, 22.586], [10.137, 5.073, 24.172], [3.135, 1.295, 22.778], [6.694, 7.662, 16.486], [4.884, 3.777, 24.534], [1.39, 9.023, 24.535], [4.862, 5.286, 20.758], [10.136, 6.543, 22.779], [4.885, 10.458, 20.592], [1.389, 3.776, 24.546], [1.386, 0.966, 24.596], [8.387, 0.97, 24.595], [1.156, 10.399, 20.259], [8.384, 6.221, 24.593], [6.644, 3.822, 22.586], [4.888, 0.968, 24.588], [3.184, 2.81, 18.926], [4.888, 2.408, 23.062], [6.645, 9.072, 22.58], [1.562, 1.608, 19.209], [1.387, 7.658, 23.06], [1.386, 6.22, 24.593], [8.388, 7.66, 23.061], [1.454, 6.575, 19.049], [3.575, 9.496, 15.556], [8.175, 2.674, 20.918], [4.65, 1.625, 16.778], [1.373, 5.159, 20.598], [10.137, 10.32, 24.166], [3.117, 9.331, 20.399], [1.397, 7.909, 20.896], [6.452, 2.875, 18.923], [3.139, 6.544, 22.779], [6.64, 10.323, 24.165], [10.14, 9.072, 22.579], [0.829, 1.595, 17.29], [6.556, 4.163, 20.532], [8.306, 7.896, 20.831], [1.387, 2.411, 23.07], [8.389, 2.412, 23.068], [3.136, 10.32, 24.165], [8.392, 3.778, 24.544], [6.721, 8.125, 18.596], [1.537, 2.677, 20.966], [3.136, 5.072, 24.17], [6.641, 1.294, 22.775], [8.574, 10.412, 20.236], [4.889, 6.22, 24.596], [8.391, 9.026, 24.536], [4.816, 6.674, 19.128], [3.137, 9.072, 22.578], [3.093, 8.014, 18.911], [10.135, 7.976, 18.861], [6.162, 3.913, 16.505], [1.496, 6.621, 17.06], [1.116, 9.173, 16.703], [6.574, 0.35, 18.805], [2.178, 1.474, 14.395], [8.229, 6.464, 10.019], [10.389, 7.691, 14.935], [9.968, 8.42, 13.19], [10.186, 5.336, 15.876], [6.6, 5.564, 18.976], [0.375, 1.449, 13.556], [6.084, 7.076, 14.249], [8.415, 7.1, 13.134], [3.928, 0.796, 15.158], [3.491, 6.99, 14.629], [8.128, 6.463, 16.966], [10.08, 2.418, 15.154], [8.159, 1.672, 19.166], [8.71, 2.793, 17.362]]}, "structure_after_r2SCAN": {"cell_angstrom": [10.5, 10.5, 30.0], "elements": "O Si Si Si O O O Si O O O O O O O Si O O Si Si O O Si O O Si O O Si O Si O Si O Si O O O Si O O O O O Si Si O O O Si O O O O Si O O Si O O O O O Si O Si O Si Si Si O O O O O Hf O Hf O O Hf Hf Hf Hf Hf O O O Hf O O O O Hf O Hf O O O O O O O O O O O O O Hf O Hf Hf O Hf Hf O O O O Hf Hf O O O Hf O O Hf O Hf Hf Hf O O O Hf O O O O Hf O O O Ra O Ra O O O O Zr Ra O Zr O O Zr Ra O O Zr O", "tags": "11101010011010101100010010001110100001111110111101101010100001010011101011112111111121212122222122121222122212212221111121112221112222112212212111111111111111111111", "positions_angstrom": [[8.708, 0.268, 16.653], [5.783, 8.989, 10.407], [1.798, 9.503, 11.925], [6.634, 8.382, 7.662], [7.738, 1.668, 12.182], [3.826, 2.789, 8.977], [6.367, 8.511, 11.835], [9.465, 2.589, 8.43], [0.504, 2.255, 7.966], [9.3, 10.13, 14.189], [9.9, 8.072, 11.076], [0.215, 10.23, 7.923], [2.43, 6.437, 9.166], [9.564, 5.928, 6.242], [5.199, 10.502, 10.625], [0.152, 10.073, 6.288], [2.716, 6.419, 11.488], [7.914, 4.063, 11.14], [8.408, 1.641, 5.993], [4.251, 2.934, 7.437], [5.741, 6.997, 7.664], [3.223, 10.221, 12.403], [5.97, 5.375, 7.585], [7.142, 5.053, 6.521], [4.563, 7.967, 10.034], [5.689, 0.572, 6.255], [8.088, 7.968, 7.119], [10.138, 7.206, 8.553], [8.755, 2.731, 11.414], [3.742, 2.118, 11.438], [7.128, 5.271, 10.431], [8.391, 1.663, 7.628], [2.818, 2.556, 10.191], [6.766, 9.087, 9.104], [2.854, 0.858, 6.301], [1.548, 0.157, 5.628], [4.211, 0.313, 5.585], [0.493, 10.454, 12.033], [9.722, 6.872, 10.063], [6.317, 3.387, 13.764], [2.12, 3.956, 10.534], [4.449, 6.394, 16.649], [1.702, 1.359, 10.027], [4.683, 4.481, 7.138], [9.426, 1.808, 16.513], [3.046, 7.521, 10.249], [6.172, 5.934, 11.572], [9.254, 2.192, 9.97], [3.076, 2.492, 6.376], [6.672, 1.913, 13.415], [2.167, 8.872, 10.456], [6.43, 4.784, 9.02], [0.216, 5.645, 10.544], [9.149, 4.119, 8.033], [6.58, 7.087, 12.7], [2.651, 0.53, 7.911], [1.481, 8.388, 13.006], [9.586, 7.378, 7.019], [9.504, 0.503, 5.594], [8.792, 3.213, 5.594], [6.974, 1.133, 5.404], [5.256, 0.971, 13.158], [6.045, 9.573, 6.749], [4.373, 0.692, 11.808], [5.433, 1.809, 7.292], [8.686, 4.574, 6.539], [10.075, 2.858, 12.342], [8.009, -0.182, 15.23], [1.81, 5.513, 10.407], [1.196, 0.878, 8.545], [7.139, 1.07, 14.727], [10.424, 8.464, 6.122], [7.837, 4.89, 20.302], [2.578, -0.05, 18.462], [9.59, 2.012, 19.021], [7.836, 6.289, 18.76], [9.545, 1.002, 22.405], [2.608, 3.831, 20.137], [4.342, 7.678, 20.429], [9.486, 5.069, 18.418], [4.274, 1.14, 18.744], [9.546, 3.748, 20.096], [9.541, 8.806, 20.132], [6.066, 9.082, 19.944], [6.045, 4.781, 23.793], [2.641, 5.18, 18.574], [4.296, 8.733, 24.158], [4.305, 2.382, 20.543], [4.296, 7.365, 22.688], [7.112, 9.048, 15.424], [2.54, 3.531, 22.208], [6.044, 6.249, 22.399], [9.548, 3.531, 22.211], [9.544, 4.78, 23.796], [2.543, 1.002, 22.402], [6.024, 7.501, 16.147], [4.292, 3.484, 24.158], [0.797, 8.73, 24.159], [4.294, 4.986, 20.416], [9.544, 6.25, 22.403], [4.31, 10.161, 20.23], [0.797, 3.483, 24.17], [0.794, 0.673, 24.22], [7.794, 0.676, 24.219], [0.582, 10.063, 19.828], [7.791, 5.928, 24.217], [6.052, 3.529, 22.21], [4.296, 0.674, 24.212], [2.649, 2.521, 18.586], [4.295, 2.115, 22.687], [6.052, 8.778, 22.204], [1.042, 1.316, 18.883], [0.794, 7.365, 22.685], [0.794, 5.926, 24.217], [7.795, 7.367, 22.685], [0.836, 6.231, 18.645], [3.566, 9.124, 15.381], [7.621, 2.376, 20.539], [4.27, 1.334, 16.507], [0.763, 4.827, 20.215], [9.545, 10.027, 23.791], [2.542, 9.018, 20.029], [0.804, 7.604, 20.545], [5.902, 2.574, 18.569], [2.546, 6.251, 22.403], [6.047, 10.03, 23.789], [9.547, 8.779, 22.204], [0.431, 1.438, 16.968], [5.99, 3.865, 20.166], [7.729, 7.594, 20.454], [0.794, 2.118, 22.694], [7.797, 2.119, 22.692], [2.544, 10.026, 23.789], [7.8, 3.485, 24.169], [6.051, 7.862, 18.286], [0.954, 2.373, 20.613], [2.544, 4.779, 23.794], [6.048, 1.001, 22.4], [7.998, 10.113, 19.886], [4.296, 5.927, 24.22], [7.798, 8.733, 24.161], [4.23, 6.388, 18.785], [2.544, 8.778, 22.202], [2.482, 7.731, 18.53], [9.563, 7.685, 18.468], [5.652, 3.81, 16.257], [0.961, 6.221, 16.709], [0.862, 8.984, 16.52], [6.019, 0.044, 18.451], [1.894, 1.155, 14.362], [8.186, 6.395, 9.984], [10.387, 7.352, 14.57], [9.779, 8.333, 13.085], [9.437, 5.13, 15.397], [6.015, 5.274, 18.638], [0.139, 1.323, 13.522], [5.676, 6.993, 14.054], [8.142, 7.062, 13.086], [3.733, 0.428, 14.9], [2.764, 6.59, 14.48], [7.437, 6.27, 16.623], [9.634, 2.294, 14.983], [7.591, 1.36, 18.767], [8.195, 2.69, 17.087]]}, "run_times": ["melt and quench of 2 cells with the learned potential PET-MAD, 64 runs (164 atoms): 1,951 to 5,797 s each on 4 vCPUs (AMD EPYC, Intel Xeon).", "r²SCAN relaxation, 128 runs (164 atoms): 260 to 1,866 s each on 16 vCPUs (AMD EPYC, Intel Xeon).", "HSE06 single point, 4 runs (164 atoms): 632 to 1,075 s each on 16 vCPUs (AMD EPYC, Intel Xeon)."]}